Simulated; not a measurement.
{"material": "TiCu₂Al on CdTe(001)", "family": "metallic compounds on III–V and II–VI semiconductors", "design": {"semiconductor": "CdTe", "face": "(001)", "contact": "TiCu2Al"}, "name": "TiCu₂Al on CdTe(001)", "semiconductor": "CdTe", "semiconductor_face": "(001)", "contact": "TiCu2Al", "contact_structure": "relaxed from COD 1541231", "contact_space_group": "Fm-3m", "spin": "none, so any magnetic order is left out", "terminating_element": null, "segregated_element": null, "method": "Periodic cells of alternating semiconductor and contact, each with two interfaces and its own orientation of the contact, which takes the strain. The learned potential PET-MAD chose each cell's endings and arrangement. Our DFT code then relaxed all but the semiconductor's middle in r²SCAN (PAW, 480 eV). A barrier joins r²SCAN's Fermi level to the bulk's HSE06 band edges through the electrostatic potential in that middle, with spin–orbit coupling in the valence edge. It and the interface energy are means of the cell's two interfaces. The interface energy is against the bulk semiconductor and the strained contact, whose strain energy is the learned potential's, at the chemical potentials given, which are in the middle of any range that is left free, and against the pure element for any added atoms. That with no reservoir has each cell at the potentials that favour it least, of those that the two crystals allow. A relaxation has settled once its forces are under 0.12 eV/Å and the next step promises under 0.03 eV, or once they are under 0.35 eV/Å and two steps have gained under 0.03 eV.", "check_against_measurements": {"summary": "This method failed its comparison with measurements on such contacts. Against 47 published barriers of cleanly laid contacts on III–V crystals, nearly all pure metals and two on an antimony-covered face, it was 0.30 eV off (root mean square), and 0.19 eV too low on average. The difference between two contacts on one crystal was 0.22 eV off, which is worse than the 0.17 eV of predicting none, though the difference between two semiconductors under one metal did beat that. These compounds, the ordered alloys and interface energies are unchecked. So these values are this method's, and aren't known to be a real contact's.", "properties": {}}, "notes": ["with one cell, the barrier is that of the arrangement found, and another search could give a different one", "every interface is clean and at 0 K; the search lets the outer 3 to 4 Å of each crystal mix, which for a reactive metal can take up most or all of the contact, as that may be only 11 Å thick", "the search is short and can miss the lowest arrangement, and the barriers have no image lowering or band bending", "the k-mesh is shifted to leave out the zone's centre, so states at a band's very edge aren't sampled; a negative barrier means that the Fermi level lies in the band, and its size is rough", "VASP supplied the band edges' small steps from the k-mesh to the true extrema, and the spin–orbit shift", "the comparison with measurements above has no II–VI crystal; in a separate one, electron barriers on ZnS, ZnTe and CdTe were nearly 0.4 eV too low"], "caution": "Some of these results are doubtful; see the notes after them.", "electron_barrier_eV": 0.43, "hole_barrier_eV": 0.81, "hse06_band_gap_eV": 1.24, "interface_energy_J_per_m2": 0.98, "interface_energy_with_no_reservoir_J_per_m2": 1.62, "values_are": "means over the cells", "cells_without_a_result": 0, "barrier_standard_error_eV": 0.14, "barrier_standard_error_is": "from the 0.14 eV by which such a contact's cells usually scatter", "chemical_potentials_against_the_elements_eV": {"Cd": -0.57, "Te": -0.57, "Ti": -0.46, "Cu": -0.23, "Al": -0.46}, "cells": [{"contact_face": "(100)", "contact_strains_percent": [-1.9, -1.9], "area_angstrom2": 86.1, "formula": "Al25Cd26Cu40Te34Ti25", "electron_barrier_eV": 0.43, "hole_barrier_eV": 0.81, "interface_energy_J_per_m2": 0.98, "rough_electron_barriers_at_the_semiconductors_upper_and_lower_faces_from_the_field_in_its_middle_eV": [0.38, 0.49], "depth_of_the_deepest_atom_whose_bonding_differs_from_the_bulks_angstrom": 3.4, "k_mesh": [4, 4, 1], "largest_force_eV_per_angstrom": 0.077, "relaxation_settled": true, "thickest_mixed_layer_angstrom": 0.0, "contact_atoms": 90, "contact_atoms_over_3.6_angstrom_from_the_semiconductors": 67, "structure_from_the_learned_potential": {"lattice_angstrom": [[9.278, 0.0, 0.0], [0.0, 9.278, 0.0], [-4.487, 1.111, 39.354]], "species": ["Al", "Ti", "Al", "Ti", "Al", "Ti", "Al", "Al", "Ti", "Ti", "Cu", "Cu", "Cu", "Cu", "Cu", "Cu", "Cu", "Cu", "Cu", "Cu", "Al", "Al", "Al", "Al", "Ti", "Al", "Ti", "Ti", "Ti", "Ti", "Te", "Te", "Te", "Te", "Te", "Cd", "Cd", "Cd", "Te", "Te", "Te", "Te", "Cd", "Cd", "Cd", "Cd", "Te", "Te", "Te", "Te", "Cd", "Cd", "Cd", "Cd", "Te", "Te", "Te", "Te", "Cd", "Cd", "Cd", "Cd", "Te", "Te", "Te", "Te", "Cd", "Cd", "Cd", "Cd", "Te", "Te", "Te", "Te", "Cd", "Cd", "Cd", "Cd", "Te", "Te", "Te", "Te", "Cd", "Cd", "Cd", "Te", "Te", "Te", "Te", "Te", "Ti", "Ti", "Ti", "Ti", "Al", "Al", "Ti", "Al", "Al", "Al", "Cu", "Cu", "Cu", "Cu", "Cu", "Cu", "Cu", "Cu", "Cu", "Cu", "Ti", "Ti", "Al", "Al", "Ti", "Ti", "Al", "Ti", "Al", "Al", "Cu", "Cu", "Cu", "Cu", "Cu", "Cu", "Cu", "Cu", "Cu", "Cu", "Ti", "Ti", "Ti", "Ti", "Ti", "Al", "Al", "Al", "Al", "Al", "Cu", "Cu", "Cu", "Cu", "Cu", "Cu", "Cu", "Cu", "Cu", "Cu"], "cartesian_positions_angstrom": [[5.065, 4.649, -16.687], [4.166, 1.869, -16.658], [6.954, 0.958, -16.617], [5.971, 7.394, -16.637], [1.383, 2.813, -16.605], [0.426, 9.278, -16.613], [3.196, 8.305, -16.599], [8.774, 6.454, -16.597], [2.262, 5.572, -16.614], [7.908, 3.719, -16.603], [7.838, 8.314, -15.184], [2.278, 0.933, -15.168], [5.992, 2.899, -15.152], [5.066, 9.265, -15.147], [6.818, 5.515, -15.069], [3.294, 3.773, -15.072], [4.171, 6.353, -15.056], [1.254, 7.435, -14.999], [8.92, 1.872, -14.979], [0.468, 4.614, -14.977], [4.148, 1.831, -13.757], [5.893, 7.437, -13.624], [2.262, 5.658, -13.638], [7.902, 3.644, -13.622], [6.903, 0.932, -13.618], [0.432, 9.279, -13.584], [3.232, 8.355, -13.55], [8.597, 6.481, -13.447], [1.552, 2.783, -13.359], [5.086, 4.538, -13.182], [7.878, 8.54, -11.629], [5.613, 2.137, -11.603], [2.1, 0.628, -11.48], [7.487, 5.009, -11.395], [2.704, 4.488, -11.348], [4.555, 7.477, -11.11], [0.171, 0.035, -9.106], [4.414, 4.526, -8.68], [4.714, 7.174, -8.264], [9.208, 2.611, -8.287], [0.111, 6.694, -8.325], [4.536, 1.948, -8.048], [6.982, 2.307, -6.576], [7.212, 6.972, -6.563], [2.133, 2.314, -6.546], [2.242, 6.984, -6.544], [6.959, 4.639, -4.92], [6.959, 9.278, -4.92], [2.32, 4.639, -4.92], [2.32, 9.278, -4.92], [0.0, 0.0, -3.28], [0.0, 4.639, -3.28], [4.639, 0.0, -3.28], [4.639, 4.639, -3.28], [0.0, 2.32, -1.64], [0.0, 6.959, -1.64], [4.639, 2.32, -1.64], [4.639, 6.959, -1.64], [2.32, 6.959, 0.0], [2.32, 2.32, 0.0], [6.959, 6.959, 0.0], [6.959, 2.32, 0.0], [2.32, 9.278, 1.64], [2.32, 4.639, 1.64], [6.959, 9.278, 1.64], [6.959, 4.639, 1.64], [4.639, 4.639, 3.28], [4.639, 0.0, 3.28], [9.278, 4.639, 3.28], [9.278, 0.0, 3.28], [4.639, 6.959, 4.92], [4.639, 2.32, 4.92], [9.278, 6.959, 4.92], [9.278, 2.32, 4.92], [6.978, 2.28, 6.566], [6.968, 6.892, 6.569], [2.297, 2.412, 6.534], [2.303, 6.913, 6.522], [7.336, 4.587, 8.202], [7.239, 9.221, 8.189], [2.106, 4.676, 8.223], [2.048, 0.034, 8.314], [4.729, 4.674, 8.763], [4.696, 0.219, 8.956], [1.428, 0.37, 11.116], [7.859, 2.068, 11.372], [4.381, 1.976, 11.365], [8.609, 7.336, 11.498], [5.076, 5.874, 11.607], [1.467, 4.079, 11.751], [6.064, 3.652, 13.214], [8.092, 0.2, 13.382], [2.51, 1.988, 13.43], [0.518, 5.848, 13.597], [7.033, 6.642, 13.594], [8.975, 2.989, 13.635], [4.268, 7.579, 13.637], [1.598, 8.565, 13.64], [3.345, 4.826, 13.653], [5.26, 0.975, 13.676], [7.857, 4.729, 14.931], [6.261, 8.5, 15.037], [0.601, 1.142, 15.063], [4.312, 2.96, 15.069], [7.051, 2.044, 15.08], [2.416, 6.648, 15.101], [3.373, 0.24, 15.14], [5.266, 5.642, 15.146], [8.936, 7.712, 15.156], [1.521, 3.879, 15.208], [7.107, 6.65, 16.59], [8.898, 2.981, 16.614], [4.318, 7.604, 16.611], [0.545, 5.755, 16.618], [1.533, 8.552, 16.645], [3.373, 4.821, 16.641], [8.01, 0.217, 16.631], [5.24, 1.096, 16.655], [2.448, 2.039, 16.644], [6.152, 3.862, 16.644], [8.926, 7.622, 18.136], [5.246, 5.75, 18.134], [1.498, 3.886, 18.131], [7.088, 2.037, 18.17], [3.381, 0.188, 18.159], [4.297, 2.955, 18.163], [0.578, 1.134, 18.153], [6.175, 8.51, 18.149], [2.442, 6.679, 18.142], [8.003, 4.818, 18.173], [0.591, 5.754, 19.664], [6.154, 3.888, 19.683], [2.441, 2.035, 19.692], [8.008, 0.189, 19.69], [4.298, 7.604, 19.666], [5.226, 1.103, 19.691], [1.512, 8.535, 19.68], [7.078, 6.68, 19.67], [3.374, 4.823, 19.664], [8.943, 2.97, 19.701], [6.136, 8.53, 21.205], [2.46, 6.665, 21.204], [7.995, 4.841, 21.198], [4.309, 2.974, 21.203], [0.587, 1.099, 21.229], [1.555, 3.913, 21.216], [7.074, 2.035, 21.236], [3.367, 0.166, 21.235], [8.907, 7.602, 21.189], [5.229, 5.752, 21.186]]}, "structure_relaxed_in_r2scan": {"lattice_angstrom": [[9.278, 0.0, 0.0], [0.0, 9.278, 0.0], [-4.487, 1.107, 39.417]], "species": ["Al", "Ti", "Al", "Ti", "Al", "Ti", "Al", "Al", "Ti", "Ti", "Cu", "Cu", "Cu", "Cu", "Cu", "Cu", "Cu", "Cu", "Cu", "Cu", "Al", "Al", "Al", "Al", "Ti", "Al", "Ti", "Ti", "Ti", "Ti", "Te", "Te", "Te", "Te", "Te", "Cd", "Cd", "Cd", "Te", "Te", "Te", "Te", "Cd", "Cd", "Cd", "Cd", "Te", "Te", "Te", "Te", "Cd", "Cd", "Cd", "Cd", "Te", "Te", "Te", "Te", "Cd", "Cd", "Cd", "Cd", "Te", "Te", "Te", "Te", "Cd", "Cd", "Cd", "Cd", "Te", "Te", "Te", "Te", "Cd", "Cd", "Cd", "Cd", "Te", "Te", "Te", "Te", "Cd", "Cd", "Cd", "Te", "Te", "Te", "Te", "Te", "Ti", "Ti", "Ti", "Ti", "Al", "Al", "Ti", "Al", "Al", "Al", "Cu", "Cu", "Cu", "Cu", "Cu", "Cu", "Cu", "Cu", "Cu", "Cu", "Ti", "Ti", "Al", "Al", "Ti", "Ti", "Al", "Ti", "Al", "Al", "Cu", "Cu", "Cu", "Cu", "Cu", "Cu", "Cu", "Cu", "Cu", "Cu", "Ti", "Ti", "Ti", "Ti", "Ti", "Al", "Al", "Al", "Al", "Al", "Cu", "Cu", "Cu", "Cu", "Cu", "Cu", "Cu", "Cu", "Cu", "Cu"], "cartesian_positions_angstrom": [[5.067, 4.652, -16.705], [4.186, 1.849, -16.682], [6.957, 0.956, -16.61], [5.973, 7.407, -16.666], [1.392, 2.814, -16.617], [0.425, 9.267, -16.618], [3.196, 8.302, -16.591], [8.779, 6.446, -16.606], [2.27, 5.577, -16.642], [7.902, 3.71, -16.624], [7.833, 8.286, -15.18], [2.277, 0.955, -15.165], [5.978, 2.923, -15.133], [5.064, 9.253, -15.131], [6.813, 5.519, -15.076], [3.291, 3.766, -15.092], [4.185, 6.335, -15.046], [1.25, 7.424, -14.985], [8.946, 1.882, -14.98], [0.476, 4.608, -14.995], [4.141, 1.837, -13.776], [5.898, 7.418, -13.619], [2.271, 5.64, -13.679], [7.915, 3.637, -13.653], [6.902, 0.938, -13.641], [0.425, 9.28, -13.586], [3.228, 8.347, -13.556], [8.597, 6.474, -13.449], [1.564, 2.78, -13.338], [5.098, 4.513, -13.132], [7.861, 8.525, -11.67], [5.591, 2.099, -11.613], [2.062, 0.63, -11.497], [7.489, 4.956, -11.43], [2.662, 4.57, -11.346], [4.518, 7.498, -11.111], [0.175, 0.026, -9.099], [4.449, 4.538, -8.733], [4.712, 7.194, -8.254], [9.202, 2.609, -8.286], [0.111, 6.685, -8.313], [4.537, 1.96, -8.049], [6.97, 2.311, -6.578], [7.203, 6.973, -6.562], [2.137, 2.319, -6.554], [2.251, 6.979, -6.544], [6.959, 4.639, -4.92], [6.959, 9.278, -4.92], [2.32, 4.639, -4.92], [2.32, 9.278, -4.92], [0.0, 0.0, -3.28], [0.0, 4.639, -3.28], [4.639, 0.0, -3.28], [4.639, 4.639, -3.28], [0.0, 2.32, -1.64], [0.0, 6.959, -1.64], [4.639, 2.32, -1.64], [4.639, 6.959, -1.64], [2.32, 6.959, 0.0], [2.32, 2.32, 0.0], [6.959, 6.959, 0.0], [6.959, 2.32, 0.0], [2.32, 9.278, 1.64], [2.32, 4.639, 1.64], [6.959, 9.278, 1.64], [6.959, 4.639, 1.64], [4.639, 4.639, 3.28], [4.639, 0.0, 3.28], [9.278, 4.639, 3.28], [9.278, 0.0, 3.28], [4.639, 6.959, 4.92], [4.639, 2.32, 4.92], [9.278, 6.959, 4.92], [9.278, 2.32, 4.92], [6.971, 2.282, 6.576], [6.963, 6.882, 6.57], [2.303, 2.384, 6.55], [2.305, 6.9, 6.529], [7.32, 4.585, 8.21], [7.251, 9.209, 8.17], [2.078, 4.66, 8.211], [2.062, 0.012, 8.326], [4.706, 4.68, 8.778], [4.711, 0.183, 8.985], [1.371, 0.476, 11.133], [7.858, 2.079, 11.348], [4.418, 1.898, 11.391], [8.621, 7.326, 11.501], [5.049, 5.842, 11.636], [1.498, 4.065, 11.795], [6.069, 3.62, 13.192], [8.134, 0.194, 13.346], [2.512, 1.984, 13.445], [0.523, 5.874, 13.608], [7.04, 6.616, 13.574], [8.978, 2.984, 13.622], [4.25, 7.597, 13.625], [1.595, 8.535, 13.653], [3.356, 4.805, 13.661], [5.282, 0.977, 13.706], [7.847, 4.708, 14.926], [6.286, 8.483, 14.998], [0.602, 1.139, 15.075], [4.323, 2.95, 15.073], [7.064, 2.041, 15.061], [2.453, 6.624, 15.109], [3.38, 0.232, 15.138], [5.269, 5.648, 15.122], [8.92, 7.716, 15.138], [1.525, 3.866, 15.199], [7.111, 6.648, 16.589], [8.901, 2.985, 16.616], [4.338, 7.6, 16.609], [0.546, 5.75, 16.607], [1.534, 8.532, 16.659], [3.372, 4.825, 16.648], [8.008, 0.218, 16.624], [5.237, 1.086, 16.665], [2.451, 2.034, 16.645], [6.148, 3.86, 16.639], [8.913, 7.626, 18.139], [5.255, 5.738, 18.14], [1.504, 3.875, 18.128], [7.086, 2.032, 18.172], [3.378, 0.187, 18.167], [4.301, 2.953, 18.17], [0.582, 1.132, 18.161], [6.188, 8.506, 18.164], [2.45, 6.669, 18.148], [7.997, 4.816, 18.177], [0.594, 5.752, 19.67], [6.162, 3.874, 19.719], [2.449, 2.027, 19.728], [8.009, 0.191, 19.725], [4.298, 7.601, 19.685], [5.23, 1.1, 19.716], [1.514, 8.528, 19.696], [7.082, 6.671, 19.691], [3.378, 4.812, 19.685], [8.945, 2.968, 19.717], [6.136, 8.527, 21.236], [2.46, 6.659, 21.239], [8.008, 4.834, 21.238], [4.317, 2.964, 21.249], [0.591, 1.09, 21.253], [1.556, 3.913, 21.251], [7.076, 2.025, 21.298], [3.373, 0.156, 21.284], [8.914, 7.593, 21.22], [5.23, 5.747, 21.217]]}}], "notes_on_the_results": {"notes": ["in cell 1 the two interfaces together are rich in the semiconductor's anions, as the search could choose among a face's endings and add atoms; a real contact with fewer to draw on could have another barrier", "the search could add or remove atoms at the chemical potentials given, as if from a reservoir, and the interface energy includes what that gained; had the two crystals been their only source, with pure elements left over, the same cells would give 1.62 J/m², or less if those elements reacted in turn", "the calculated gap is 0.2 to 0.4 eV narrower than the measured one"]}, "run_times": ["structure search with the learned potential PET-MAD, 2 runs (141 to 150 atoms): 698 to 894 s each on 16 vCPUs (AMD EPYC, Intel Xeon).", "r²SCAN relaxation in our DFT code (150 atoms): 288 s on 16 vCPUs (AMD EPYC).", "r²SCAN single point in our DFT code (150 atoms): 416 s on 60 vCPUs (AMD EPYC)."]}